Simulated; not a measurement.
{"formula": "MnCo6Al5", "space_group": "Cmmm", "property": "surface energy and work function", "of": {"face": "(0 2 1)", "termination": "half a plane of Al, with Co at 0.35 Å, Al at 0.70 Å, Co at 1.02 Å, Al at 1.38 Å, Co at 1.71 Å and Mn at 2.06 Å beneath it as cut"}, "method": {"name": "r²SCAN on a slab", "program": "dft", "known_error": "In our r²SCAN tests on four faces of Fe and Ni, work functions were 0.25 to 1.0 eV too low, and Fe's mean surface energy matched measurement; other magnets' are untested."}, "notes": ["The slab was started in the crystal's magnetic order, and no other was tried at the face.", "The surface stress is rough: in our test on one face of a metal, it went from 0.8 to 1.9 N/m with the mesh and the thickness.", "The moments are sizes, for each element's outermost atoms, however deep those lie. Each is within a sphere whose radius is about 0.4 of its atom's shortest bond, so a change in that bond at the face changes the value by that alone.", "The cut leaves half of one plane on each side, and a face that ends in a whole plane can have very different values.", "The cut breaks 36.0 Co–Al (2.45 to 2.47 Å), 21.0 Co–Co (2.77 to 2.86 Å), 18.0 Al–Al (2.80 to 2.88 Å), 6.0 Mn–Co (2.46 Å) and 3.0 Mn–Al (2.80 Å) bonds per nm², for the two new faces together.", "The slab is bare and stoichiometric. A learned potential (PET-OMat) chose its cut and starting positions, from which r²SCAN relaxed it. A reconstruction may have been missed, and no other thickness was tried.", "The remaining notes are on the crystal's structure and ground state.", "r²SCAN puts the magnetic metals Cr, Fe and Co too low in energy beside many of their compounds, so one that has been made can seem unstable, most of all where that element is among its competing phases.", "r²SCAN can give a metal moments that are too large, or that the real one lacks, and can choose the wrong order."], "values": {"surface_energy_J_per_m2": 2.69, "work_function_eV": 4.33, "tensile_surface_stress_averaged_over_directions_N_per_m": 1.3, "outer_atoms_move_out_from_slab_middle_A": {"Al": -0.15}, "moment_within_spheres_of_topmost_atoms_μB": {"Co": {"least": 1.35, "greatest": 1.74}, "Mn": 3.22}, "their_moment_within_spheres_in_the_crystal_μB": {"Co": 0.56, "Mn": 3.2}}, "structure": {"cell": {"a": 4.037, "b": 12.124, "c": 5.604}, "sites": [["Mn", "2a", 0, 0, 0], ["Co", "4l", 0, 0.5, 0.2526], ["Co", "8n", 0, 0.1671, 0.2502], ["Al", "2d", 0, 0, 0.5], ["Al", "4i", 0, 0.3349, 0], ["Al", "4j", 0, 0.3329, 0.5]], "relaxed_in": "r²SCAN", "starting_structure": "a calculated one from the Alexandria database", "slab": {"atoms": 72, "thickness_A": 12.3, "surface_cell": {"a": 4.04, "b": 16.51, "gamma": 90.0}}}, "ground_state": {"method": "r²SCAN", "program": "dft", "energy_above_hull_meV_per_atom": 16, "magnetic_order": "antiferromagnetic"}, "notes_on_the_results": {"notes": ["Another cut of this face gives 2.71 J/m², as the mean of its two sides."]}, "run_times": {"this_property": ["The learned potential PET-OMat, first guess at the structure, which DFT may not use (24 atoms): 8 s on 4 vCPUs (AMD EPYC).", "The learned potential PET-OMat, screening and relaxations of candidate slabs, 4 runs: from 56 s (at most 96 atoms, 1 face) to 2.0 min (at most 96 atoms, 7 faces) on 16 vCPUs, summing to 6.0 min.", "r²SCAN relaxation in a fixed cell, 5 runs (spin-polarised, cell with vacuum): from 75 s (24 atoms, 81 k-points, 5 steps) to 5.5 min (72 atoms, 27 k-points, 7 steps) on 16 vCPUs (AMD EPYC), summing to 17 min.", "r²SCAN single point, 9 runs (spin-polarised): from 75 s (48 atoms, 70 k-points, cell with vacuum) to 5.7 min (72 atoms, 56 k-points, cell with vacuum) on 16 vCPUs (AMD EPYC), summing to 27 min.", "Together these used 13 vCPU-hours.", "These runs were for 5 cuts of its faces together."]}}